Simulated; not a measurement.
{"formula": "Rh2NbSn", "space_group": "I4/mmm", "property": "plasma frequency and Fermi velocity", "method": {"name": "r²SCAN", "program": "The DFT code and BoltzTraP2 26.3.1", "known_error": "In our tests on 28 metals, its plasma frequencies missed the measured ones by 13% in the median and were mostly too high, most of all in the magnets Fe and FeSn, at 1.7 and 2.6 times the measured."}, "notes": ["BoltzTraP2 interpolated the bands from 725 irreducible k-points. The sums over the Fermi surface are at 300 K, without spin–orbit coupling. The plasma frequency is Drude's, unscreened. All electrons are taken to have one mean free path λ, which isn't calculated. Correlations that make electrons heavier are left out.", "These are the figures of the magnetic order that is given, and can change much with that order."], "caution": "The crystal's structure or ground state is in some doubt; see the notes after the results.", "values": {"plasma_frequency_eV": 3.68, "rms_fermi_velocity_1e5_m_per_s": 3.87, "resistivity_times_mean_free_path_1e-16_ohm_m2": 16.1, "lowest_plasma_frequency_eV": 3.37, "highest_plasma_frequency_eV": 3.82, "resistivity_times_mean_free_path_along_best_axis_1e-16_ohm_m2": 14.6, "resistivity_times_mean_free_path_along_worst_axis_1e-16_ohm_m2": 19.9, "spin_polarisation_of_current_percent": 25}, "structure": {"cell": {"a": 4.111, "c": 7.633}, "sites": [["Rh", "4d", 0, 0.5, 0.25], ["Nb", "2a", 0, 0, 0], ["Sn", "2b", 0, 0, 0.5]], "relaxed_in": "r²SCAN", "starting_structure": "a calculated one, made by putting other elements into a structure from the Materials Project or the Crystallography Open Database and relaxing it with the learned potential PET-OMat"}, "ground_state": {"method": "r²SCAN", "program": "dft", "energy_above_hull_meV_per_atom": 65, "magnetic_order": "ferromagnetic", "kind_of_order_is_decided_in_this_method": false}, "notes_on_the_results": {"notes": ["The plasma frequency is 3.82 eV in the ab plane and 3.37 along c, with a root mean square of 3.68.", "The resistivity times λ is 14.6 × 10⁻¹⁶ Ω m² in the ab plane and 19.9 along c, with a harmonic mean of 16.1.", "The mean plasma frequency is 2.91 eV for the majority spin and 2.25 eV for the minority spin, which add in squares. In these sums the two spins have 0.22 and 0.34 states per eV and atom, with root-mean-square velocities of 4.91 and 3.03 × 10⁵ m/s. With one relaxation time, the current's spin polarisation is 25%, in favour of the majority spin.", "The remaining notes are on the crystal's structure and ground state.", "The magnetic order is undecided, since the lowest states are too close to rank with confidence. DFT often gives a metal weak moments that the real one lacks, so this one's may not be real."]}, "run_times": {"this_property": ["r²SCAN single point with band energies, 5 runs (4 atoms, 3,456 k-points, spin-polarised): from 13 s (bands at 725 k-points) to 17 s (bands at 320 k-points) on 16 vCPUs (AMD EPYC), summing to 75 s.", "BoltzTraP2, band interpolation and Boltzmann transport, 3 runs (4 atoms, 9 bands): from 10 s (114 irreducible k-points) to 14 s (301 irreducible k-points) on 4 vCPUs (AMD EPYC), summing to 36 s.", "Together these used 22 vCPU-minutes."]}}